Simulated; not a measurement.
{"formula": "NbTeS4", "space_group": "P-1", "property": "band gap", "method": {"name": "HSE06, without phonons or spin–orbit coupling, but for the values that name the coupling", "program": "dft", "known_error": "In our tests on 150 semiconductors to which it gave 1 to 4 eV, HSE06 missed the measured gap by 0.3 eV on average, and was up to about 1 eV too narrow in ionic ones."}, "notes": ["HSE06's band edges were sought on its k-mesh, at points where the ground state's bands lie at or near their edges, and where its own levels pointed to a narrower gap. So a place that symmetry doesn't fix is usually taken from those bands, and is only rough.", "The change that spin–orbit coupling makes to the gap is from HSE06 made self-consistent with it.", "Coordinates of k are in the reciprocal axes of the conventional cell."], "caution": "The crystal's structure or ground state is in some doubt; see the notes after the results.", "values": {"band_gap_eV": 1.04, "gap_type": "indirect", "valence_top_at": "near k = (0.46, −0.19, 0.05)", "conduction_bottom_at": "zone-boundary point k = (0, 0.5, 0)", "least_direct_gap_eV": 1.18, "least_direct_gap_at": "zone-boundary point k = (0, 0.5, 0)", "band_gap_with_spin_orbit_eV": 1.06, "least_direct_gap_with_spin_orbit_eV": 1.21}, "structure": {"cell": {"a": 6.283, "b": 6.405, "c": 8.461, "alpha": 103.22, "beta": 116.81, "gamma": 95.66}, "sites": [["Nb", "2i", 0.2224, 0.4994, 0.5], ["Te", "2i", 0.305, 0.8203, 0.956], ["S", "2i", 0.1452, 0.4172, 0.7544], ["S", "2i", 0.1206, 0.8481, 0.6401], ["S", "2i", 0.3284, 0.4001, 0.2348], ["S", "2i", 0.4524, 0.7266, 0.3848]], "relaxed_in": "r²SCAN+rVV10", "starting_structure": "a calculated one from the Alexandria database"}, "ground_state": {"method": "r²SCAN+rVV10", "program": "dft", "energy_above_hull_meV_per_atom": 80, "band_gap_eV": 0.49, "band_gap_with_spin_orbit_eV": 0.5, "magnetic_order": "none"}, "notes_on_the_results": {"notes": ["The remaining notes are on the crystal's structure and ground state.", "The crystal's relaxation moved far from the starting structure."]}, "run_times": {"this_property": ["HSE06 single point with band energies (12 atoms, 75 k-points, bands at 10 k-points): 24 s on 32 vCPUs (AMD EPYC).", "HSE06 single point with band energies (12 atoms, 18 k-points, bands at 2 k-points): 11 s on 16 vCPUs (AMD EPYC).", "HSE06+SOC single point with band energies (12 atoms, 18 k-points, bands at 2 k-points): 64 s on 16 vCPUs (AMD EPYC).", "Together these used 33 vCPU-minutes."]}}